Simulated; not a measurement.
{"formula": "BaPt2Al", "space_group": "Pmmn", "property": "relaxed structure and formation energy", "method": {"name": "r²SCAN", "program": "our DFT code", "known_error": "On alloys and other crystals with few anions or none in our tests, it missed measured formation enthalpies by 0.05 eV per atom and volumes by 1.5% on average. Its competing phases and elements may have used any of our builds. Put on one zero, their energies agreed within 0.13 meV per atom in nine of ten, but about one magnetic run in fifty ended in another state."}, "notes": ["A learned potential took the relaxation's first steps, and DFT finished it. No distortion of lower symmetry was looked for, except any that an order of spins or orbitals brings, so the crystal may be unstable against one.", "The values with spin–orbit coupling rest on a further run, with no atom moved. All the others leave it out. In our tests on six compounds, our DFT code and VASP differed by 0.01 eV per atom on average in the coupling's effect on the formation energy.", "The hull is built from a list of measured and predicted phases of these elements, in the same method. Most of those were relaxed by a learned potential and then loosely by DFT, which in a few left the potential's cell as it was.", "In our tests the cohesive energies of 22 transition metals missed by 0.4 eV per atom on average, and a compound carries its elements' errors in proportion.", "The states at the Fermi level are averaged over about 0.1 eV.", "The formation energy is relative to bcc Ba, fcc Pt and fcc Al.", "Our list of phases has no other structure of this formula, so none was compared."], "structure": {"origin_choice": 2, "cell": {"a": 4.323, "b": 6.991, "c": 6.291}, "sites": [["Ba", "2a", 0.25, 0.25, 0.1319], ["Pt", "4e", 0.25, 0.0555, 0.627], ["Al", "2b", 0.25, 0.75, 0.3977]], "relaxed_in": "r²SCAN", "before_relaxation": {"source": "a calculated one from the Alexandria database", "space_group": "Pmmn", "origin_choice": 2, "cell": {"a": 4.353, "b": 6.99, "c": 6.36}, "sites": [["Ba", "2a", 0.25, 0.25, 0.1321], ["Pt", "4e", 0.25, 0.0537, 0.629], ["Al", "2b", 0.25, 0.75, 0.3944]]}}, "values": {"formation_energy_eV_per_atom": -0.985, "energy_above_hull_meV_per_atom": 17, "cohesive_energy_eV_per_atom": 5.23, "band_gap_eV": 0.0, "states_at_fermi_level_per_eV_per_atom": 0.36, "unenhanced_sommerfeld_coefficient_mJ_per_K2_per_mol_of_atoms": 0.86, "density_g_per_cm3": 9.68, "volume_Å3_per_atom": 23.77, "magnetic_order": "none", "formation_energy_with_spin_orbit_eV_per_atom": -0.95, "band_gap_with_spin_orbit_eV": 0.0, "states_at_fermi_level_with_spin_orbit_per_eV_per_atom": 0.35, "dimensions_of_bonding": 3, "is_polar": false, "nearest_neighbours_Å": {"Pt–Al": 2.56, "Ba–Pt": 3.4}, "neighbours": {"Ba": "8 Pt (6 at 3.40 and 2 at 3.45 Å), 6 Al (2 at 3.66, 2 at 3.87 and 2 at 3.97 Å) and 6 Ba (2 at 4.32 and 4 at 4.43 Å)", "Pt": "3 Al (2 at 2.56 and 1 at 2.58 Å), 3 Pt (1 at 2.72 and 2 at 2.80 Å) and 4 Ba (3 at 3.40 and 1 at 3.45 Å)", "Al": "6 Pt (4 at 2.56 and 2 at 2.58 Å) and 6 Ba (2 at 3.66, 2 at 3.87 and 2 at 3.97 Å)"}, "lowest_mixture_of_other_formulas": [{"formula": "PtAl", "space_group": "P2_13", "share_of_atoms": 0.5, "formation_energy_eV_per_atom": -1.11, "structure_is_from": "the Materials Project"}, {"formula": "BaPt", "space_group": "P6_3/mmc", "share_of_atoms": 0.5, "formation_energy_eV_per_atom": -0.893, "structure_is_from": "the Materials Project"}], "energy_above_that_mixture_meV_per_atom": 17}, "notes_on_the_results": {"notes": ["The relaxed crystal is itself among the listed phases, one from Alexandria.", "No lower state came from starting with parallel spins."]}, "run_times": {"relaxation_and_ground_state": ["The learned potential PET-MAD, first guess at the structure, which DFT may not use (8 atoms): 9 s on 4 vCPUs (Intel Xeon).", "Our DFT code, r²SCAN single point, 5 runs (8 atoms): from 9 s (200 k-points, light settings) to 19 s (480 k-points) on 4 vCPUs (AMD EPYC), summing to 71 s.", "Our DFT code, r²SCAN relaxation, 2 runs (8 atoms): 11 s (192 k-points, 6 steps) and 11 s (480 k-points, 4 steps) on 16 vCPUs (AMD EPYC).", "Our DFT code, r²SCAN single point with band energies (8 atoms, 240 k-points, bands at 222 k-points): 10 s on 16 vCPUs (AMD EPYC).", "Our DFT code, r²SCAN single point with density of states (8 atoms, 108 k-points, 864-point k-mesh for the density of states): 17 s on 4 vCPUs (AMD EPYC).", "Our DFT code, r²SCAN+SOC single point with density of states (8 atoms, 108 k-points, 864-point k-mesh for the density of states): 36 s on 16 vCPUs (Intel Xeon).", "Together these used 25 vCPU-minutes."]}}